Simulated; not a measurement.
{"formula": "HfZrO4", "space_group": "P4/nbm", "property": "spin–orbit splittings at the band edges", "method": {"name": "r²SCAN with spin–orbit coupling", "program": "dft", "known_error": "In our tests on 11 semiconductors with no atom heavier than tellurium, r²SCAN's split-off energies were typically 5% under the measured ones (in Carrier and Wei, arXiv:cond-mat/0403409), while its gaps are usually too narrow, and its spin splittings have had only one test against measurement (Sakano et al., arXiv:1205.3005)."}, "notes": ["The bands, and so the gap, were made self-consistent with spin–orbit coupling, with no atom moved.", "The crystal has an inversion, which with time reversal keeps every level twofold, so no band's spins are split.", "Coordinates of k are in the reciprocal axes of the conventional cell.", "The remaining notes are on the crystal's structure and ground state.", "The gap in r²SCAN is typically 20 to 30% too narrow, by our tests."], "caution": "The crystal's structure or ground state is in some doubt; see the notes after the results.", "values": {"r²SCAN_gap_without_the_coupling_eV": 4.4, "r²SCAN_gap_with_the_coupling_eV": 4.4, "valence_top_at": "near k = (0.47, 0.05, 0.05)", "conduction_bottom_at": "Γ", "valence_spin_splitting_meV": 0, "valence_spin_splitting_coefficient_α_eV_Å": 0, "conduction_spin_splitting_meV": 0, "conduction_spin_splitting_coefficient_α_eV_Å": 0}, "structure": {"origin_choice": 2, "cell": {"a": 5.111, "c": 5.081}, "sites": [["Hf", "2a", 0.25, 0.25, 0], ["Zr", "2d", 0.75, 0.25, 0.5], ["O", "8m", 0.0308, 0.9692, 0.243]], "relaxed_in": "r²SCAN", "starting_structure": "a calculated one from the Alexandria database"}, "ground_state": {"method": "r²SCAN", "program": "dft", "energy_above_hull_meV_per_atom": 49, "magnetic_order": "none"}, "notes_on_the_results": {"notes": ["Without the coupling, neither edge is a threefold level that lies clear of the other bands, so no split-off energy is given.", "The remaining notes are on the crystal's structure and ground state.", "Another structure of this formula, one from the Materials Project in space group I4_1md, lies 11 meV per atom below the crystal."]}, "run_times": {"this_property": ["r²SCAN+SOC single point with band energies (12 atoms, 5×5×5 k-mesh, with a search for the band edges over many further k-points): 10 s on 16 vCPUs (AMD EPYC)."]}}